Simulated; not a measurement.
{"formula": "Y3Cu2Si4", "space_group": "C2/m", "property": "orbital make-up of the electronic states", "method": {"name": "r²SCAN, with Löwdin's projections of the states", "program": "our DFT code", "known_error": "In our tests on 61 crystals, our DFT code and VASP agreed within 0.05 eV on a centre and 1 point on a share nine times in ten, but another choice of orbitals often changes a share by 10 to 60% of itself, and typically moves a centre by 0.1 eV, or by 0.3 for an early metal's d and 0.7 for a metal's p."}, "notes": ["Our DFT code projects the states on free atoms' orbitals, made orthogonal by Löwdin's method, and our own script averages over energy, so counts and shares are approximate.", "A shell's centre is the mean energy of the middle 80% of its filled states, over all its element's atoms, and its marks are the means around their 10% and 90% points. Its count includes its share of the bonds, so a formally empty shell has one too.", "Energies are from the Fermi level, and states are counted down to −12 eV, or −17 for Y 4d and Si 3p. A shell may have gaps between its marks, so its centre is a mean and needn't be a level. Weight in a distant band can pull a mark far out, and the centre too.", "Densities of states are of both spins, and are converged to about 5%, except beside narrow peaks and in dips. Those at the Fermi level are averaged over about 0.1 eV, so beside a steep edge they take in its tail.", "The rest of the states lies in shells that aren't named, such as most elements' outer s, or in no orbital, as between the atoms. Most metals' empty p shells aren't projected on, so their neighbours' counts and shares take in part of that weight.", "The d shell of Y is wide enough to take in part of the neighbours' states, so its weight in the filled states and at the Fermi level can be too high."], "values": {"filled_shells": {"Y 4d": {"electrons_per_atom": 2.2, "centre_eV": -2.47, "lower_mark_eV": -7.5, "upper_mark_eV": -0.3}, "Cu 3d": {"electrons_per_atom": 9.7, "centre_eV": -3.79, "lower_mark_eV": -4.6, "upper_mark_eV": -2.7}, "Si 3p": {"electrons_per_atom": 3.2, "centre_eV": -3.19, "lower_mark_eV": -6.6, "upper_mark_eV": -1.0}}, "states_at_the_fermi_level_per_eV_per_atom": 0.4, "mean_states_per_eV_per_atom_in_ranges_from_the_fermi_level": {"−1.5 to 0 eV": 0.46, "−0.3 to 0 eV": 0.39, "0 to 0.3 eV": 0.35, "0 to 1.5 eV": 0.28}, "shares_at_the_fermi_level_percent": {"Y 4d": 67, "Si 3p": 15, "Cu 3d": 5, "the rest": 13}, "states_at_the_fermi_level_per_eV_per_atom_of_its_element": {"Y 4d": 0.8, "Cu 3d": 0.084, "Si 3p": 0.14}}, "structure": {"cell": {"a": 10.625, "b": 4.025, "c": 7.998, "beta": 100.43}, "sites": [["Y", "2a", 0, 0, 0], ["Y", "4i", 0.3375, 0, 0.3326], ["Cu", "4i", 0.389, 0, 0.7188], ["Si", "4i", 0.059, 0, 0.3871], ["Si", "4i", 0.2828, 0, 0.9403]], "relaxed_in": "r²SCAN", "starting_structure": "a calculated one from the Alexandria database"}, "ground_state": {"method": "r²SCAN", "program": "our DFT code", "energy_above_hull_meV_per_atom": 0, "magnetic_order": "none"}, "notes_on_the_results": {"notes": ["Within 1.5 eV of the Fermi level the density of states, per eV and atom and averaged over about 0.1 eV, is highest (0.64) at −0.90 eV. Within 1.5 eV of the Fermi level it is lowest (0.13) at +1.15 eV."]}, "run_times": {"this_property": ["Our DFT code, r²SCAN single point with density of states (9 atoms, 500 k-points, 2,916-point k-mesh for the density of states): 48 s on 16 vCPUs (AMD EPYC)."]}}